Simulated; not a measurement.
{"formula": "GeSiO4", "space_group": "P3_121", "property": "core-level binding energy in X-ray photoemission", "of": {"line": "Ge 3d5/2"}, "method": {"name": "HSE06 without the valence electrons' spin–orbit coupling, with a core electron taken out of one atom in a supercell of 54 atoms, and the valence electrons relaxed (ΔSCF)", "program": "dft", "known_error": "In our tests without moments, this calculation in HSE06 put 15 measured lines of elements past Ti too low by 0.4 to 2.8 eV, so only differences between one element's crystals should be set against measurements."}, "notes": ["The hole leaves the supercell charged. The DFT code adds 0.85 eV for its periodic images, with the electrons' permittivity of 2.6 to 2.7 that it gives in r²SCAN.", "Counted from the valence band's top, an energy tells as much of that top as of the atom's charge, and a spectrum that is counted from the Fermi level would lie higher.", "The energies are the calculation's own, with no measured line to set their scale. In the supercell, the DFT code's search for a lower state of the electrons was off. Satellites, vibrations and surfaces are left out.", "The remaining notes are on the crystal's structure and ground state.", "The gap in r²SCAN is typically 20 to 30% too narrow, by our tests."], "structure": {"cell": {"a": 4.95, "c": 11.063}, "sites": [["Ge", "3a", 0.4577, 0, "1/3"], ["Si", "3b", 0.4588, 0, "5/6"], ["O", "6c", 0.1063, 0.7015, 0.2791], ["O", "6c", 0.1254, 0.7195, 0.7867]], "relaxed_in": "r²SCAN", "starting_structure": "an ordered model of a disordered alloy, made by putting other elements into a structure from the Materials Project or the Crystallography Open Database and relaxing it with the learned potential PET-OMat"}, "values": {"binding_energy_from_the_valence_band_top_eV": 28.47, "counted_from": "the valence band's top"}, "ground_state": {"method": "r²SCAN", "program": "dft", "energy_above_hull_meV_per_atom": 41, "magnetic_order": "none"}, "notes_on_the_results": {"notes": ["The same calculation in plain r²SCAN gives 30.14 eV. Part of that difference is the core's own, and alike in all of the element's crystals."]}, "run_times": {"this_property": ["HSE06 single point (18 atoms, 24 k-points): 23 s on 16 vCPUs (AMD EPYC).", "r²SCAN DFPT permittivity and Born charges with their ground state (18 atoms, 50 k-points, 50-point k-mesh for the density and further k-points of its own for the field's response): 9 s on 16 vCPUs (AMD EPYC).", "pydefect, image-charge correction: 2 s on 4 vCPUs (AMD EPYC).", "HSE06 ΔSCF core-level binding energy from a ground state and a spin-polarised core-hole run (54 atoms, 2×2×2 k-mesh): 15 min on 16 vCPUs (AMD EPYC).", "r²SCAN single point (18 atoms, 24 k-points): 8 s on 4 vCPUs (AMD EPYC).", "r²SCAN ΔSCF core-level binding energy from a ground state and a spin-polarised core-hole run (54 atoms, 2×2×2 k-mesh): 43 s on 16 vCPUs (AMD EPYC).", "Together these used 4.4 vCPU-hours."]}}